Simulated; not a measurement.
{"formula": "Y2TaRh4Ge3", "space_group": "P-4m2", "property": "Bader charges", "method": {"name": "r²SCAN, with Bader's analysis of the density", "program": "our DFT code", "known_error": "In our tests on over 100 crystals, our DFT code's and VASP's mean charges of an element differed by 0.01 e in the median, and by about 0.3 e at most, in perchlorates, where our DFT code's match a calculation with all the electrons."}, "notes": ["Sites are numbered by element in the order of the structure's list, and are given only where an element's atoms differ by 0.05 e or more.", "A Bader charge is not an oxidation state: in a salt it's usually smaller, and in an alloy it also counts how the atoms share the space.", "Our own script averages the atoms' charges, and gives any maximum of the density on a bond between two like atoms of a non-metal or metalloid to those atoms.", "Electrons between the atoms, as in an electride, count as an atom's unless the density has a maximum there.", "The values leave out spin–orbit coupling."], "values": {"mean_charges_e": {"Y": 1.78, "Ta": 1.17, "Rh": -1.06, "Ge": -0.17}, "charges_of_unlike_sites_e": {"Rh1": -0.7, "Rh2": -0.71, "Rh3": -1.41, "Ge1": -0.24, "Ge2": -0.13}, "mean_basin_volumes_Å3": {"Y": 15.4, "Ta": 15.9, "Rh": 20.5, "Ge": 16.7}}, "structure": {"cell": {"a": 4.1, "c": 10.649}, "sites": [["Y", "2g", 0, 0.5, 0.2635], ["Ta", "1a", 0, 0, 0], ["Rh", "1c", 0.5, 0.5, 0.5], ["Rh", "1d", 0, 0, 0.5], ["Rh", "2g", 0, 0.5, 0.8584], ["Ge", "1b", 0.5, 0.5, 0], ["Ge", "2g", 0, 0.5, 0.6285]], "relaxed_in": "r²SCAN", "starting_structure": "a calculated one from the Alexandria database"}, "ground_state": {"method": "r²SCAN", "program": "our DFT code", "energy_above_hull_meV_per_atom": 41, "magnetic_order": "none"}, "run_times": {"this_property": ["Our DFT code, r²SCAN single point with Bader charges (10 atoms, 486 k-points): 49 s on 4 vCPUs (AMD EPYC)."]}}